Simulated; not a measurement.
{"formula": "C2H9ClFeN3O3S", "space_group": "P-1", "property": "spin–orbit splittings at the band edges", "method": {"name": "r²SCAN with spin–orbit coupling", "program": "dft", "known_error": "In our tests on 11 semiconductors with no atom heavier than tellurium, r²SCAN's split-off energies were typically 5% under the measured ones (in Carrier and Wei, arXiv:cond-mat/0403409), while its gaps are usually too narrow, and its spin splittings have had only one test against measurement (Sakano et al., arXiv:1205.3005)."}, "notes": ["The bands, and so the gap, were made self-consistent with spin–orbit coupling, with no atom moved.", "The crystal has an inversion, which with time reversal keeps every level twofold, so no band's spins are split.", "Coordinates of k are in the reciprocal axes of the conventional cell."], "caution": "The crystal's structure or ground state is in some doubt; see the notes after the results.", "structure": {"cell": {"a": 6.464, "b": 7.87, "c": 9.546, "alpha": 106.98, "beta": 90.64, "gamma": 113.1}, "sites": [["Fe", "2i", 0.0329, 0.3408, 0.4465], ["C", "2i", 0.252, 0.6566, 0.2782], ["C", "2i", 0.3349, 0.8683, 0.2849], ["O", "2i", 0.0891, 0.9011, 0.8472], ["O", "2i", 0.1615, 0.3384, 0.9516], ["O", "2i", 0.2059, 0.1784, 0.6149], ["N", "2i", 0.0451, 0.7891, 0.7281], ["N", "2i", 0.1433, 0.263, 0.555], ["N", "2i", 0.2875, 0.8773, 0.1351], ["H", "2i", 0.0772, 0.5715, 0.2234], ["H", "2i", 0.112, 0.806, 0.0986], ["H", "2i", 0.2654, 0.3127, 0.0088], ["H", "2i", 0.247, 0.9429, 0.3583], ["H", "2i", 0.2573, 0.4363, 0.9094], ["H", "2i", 0.3592, 0.5898, 0.2197], ["H", "2i", 0.3478, 1.0216, 0.1376], ["H", "2i", 0.3644, 0.8098, 0.0566], ["H", "2i", 0.5168, 0.9484, 0.323], ["S", "2i", 0.2708, 0.6382, 0.4639], ["Cl", "2i", 0.4709, 0.6836, 0.8479]], "relaxed_in": "r²SCAN+rVV10", "starting_structure": "a measured one from the Crystallography Open Database"}, "values": {"r²SCAN_gap_without_the_coupling_eV": 1.82, "r²SCAN_gap_with_the_coupling_eV": 1.82, "valence_top_at": "zone-boundary point k = (0, 0.5, −0.5)", "conduction_bottom_at": "zone-boundary point k = (0, 0.5, 0)", "valence_spin_splitting_meV": 0, "valence_spin_splitting_coefficient_α_eV_Å": 0, "conduction_spin_splitting_meV": 0, "conduction_spin_splitting_coefficient_α_eV_Å": 0}, "ground_state": {"method": "r²SCAN+rVV10", "program": "dft", "energy_above_hull_meV_per_atom": 317, "magnetic_order": "none"}, "notes_on_the_results": {"notes": ["Without the coupling, neither edge is a threefold level that lies clear of the other bands, so no split-off energy is given.", "The remaining notes are on the crystal's structure and ground state.", "Its volume ends 6% smaller than in the measured structure from which it began. The calculation leaves out thermal and zero-point expansion.", "In our tests on crystals of molecules, so narrow a gap in r²SCAN+rVV10 was typically 40 to 50% narrower than HSE06's."]}, "run_times": {"this_property": ["r²SCAN single point, 2 runs (40 atoms): 10 s (24 k-points) and 11 s (100 k-points) on 16 vCPUs (AMD EPYC).", "r²SCAN single point with band energies, 2 runs (40 atoms, 24 k-points): 14 s (bands at 104 k-points) and 15 s (bands at 59 k-points) on 16 vCPUs (AMD EPYC).", "r²SCAN+SOC single point with band energies (40 atoms, 24 k-points, with a search for the band edges over many further k-points): 24 s on 16 vCPUs (Intel Xeon).", "Together these used 20 vCPU-minutes."]}}